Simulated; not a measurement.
{"material": "amorphous SiO₂/largely crystalline HfO₂ with an oxide layer of 50% Al and 50% Na", "family": "dipole layers between amorphous silica and largely crystalline hafnia", "design": {"dopant": "Na", "codopant": "Al", "share": 50}, "added_cations_1e14_per_cm2": {"Al": 3.63, "Na": 3.63}, "method": "Learned potentials made this structure. NEP89 quenched the two films, and PET-MAD relaxed them, and then, with every mass set to 25 u, melted the middle of the stack at 5000 K, held it at 3200 K for 4.5 ps, cooled it to 1400 K in 9 ps and then to 100 K, and relaxed it. r²SCAN at 500 eV (PAW, Γ point, dipole correction) then relaxed it for up to 12 steps, towards 0.12 eV/Å. Atoms tagged 0 stayed where the potentials put them, and those tagged 2 moved as one body. The undoped stacks' and crystalline oxides' values were calculated beforehand in the DFT code, with the same PAW files. A threshold shift is the vacuum step of a blank, which is the same stack with a layer of HfO₂, less this stack's.", "check_against_measurements": "This method missed its check: for six elements, differences between mean shifts were 0.32 V off, where 0.25 was allowed and predicting no change gives 0.44. That supports a large change's direction, and not its size. The other quantities are unchecked. Measured with Al alone, in other stacks: +40 mV for each 10¹⁴/cm² (Suarez-Segovia et al., IEEE Electron Device Letters), and +0.12 V for 0.56 nm of its oxide (Zheng et al., IEEE Transactions on Electron Devices, 2022). No measured shift was compared for Na.", "limits": "There is no silicon channel, gate metal or fixed charge, and the layer was put at the interface by hand. The potentials have no explicit long-range electrostatics. PET-MAD's energies favour large dipoles more than r²SCAN's do, so it probably exaggerates differences between layers. The slab's free faces can set its gap. The melt's height is fixed by an assumed volume for each oxide, which the added thickness mostly repeats.", "note": "This is one small glass. Its step scatters from glass to glass by 0.6 to 1.2 V, depending on the layer, so only the mean of many is a prediction. A state's shares are as the DFT code divides it among the atoms, and another division would give other shares.", "zero_of_the_shifts": "The blank only adds HfO₂ to HfO₂, which should shift nothing, yet its vacuum step lies 0.26 ± 0.05 V from that of the stack with no layer, for an unknown cause. So the zero of these shifts is unsure by about that much, and those from the blank were mostly more negative than the measured ones.", "threshold_shift_of_all_cells_V": {"mean": -0.811, "standard_error": 0.077, "cells": 125, "mean_from_the_stack_with_no_layer": -0.545}, "r2SCAN": {"vacuum_step_hafnia_less_silica_eV": -0.908, "slab_gap_eV": 3.989, "highest_filled_state_shares": {"O": 0.94, "Si": 0.0, "Hf": 0.02, "Na": 0.02, "Al": 0.02}, "lowest_empty_state_shares": {"O": 0.39, "Si": 0.0, "Hf": 0.61, "Na": 0.0, "Al": 0.0}, "threshold_shift_V": -0.388, "largest_force_left_eV_per_angstrom": 0.091, "dopants": {"Al": {"effective_coordination_number": 3.93, "oxygen_bond_angstrom": 1.763, "share_of_its_oxygens_on_Si": 0.31, "share_of_its_oxygens_on_Hf": 0.62}, "Na": {"effective_coordination_number": 4.41, "oxygen_bond_angstrom": 2.464, "share_of_its_oxygens_on_Si": 0.6, "share_of_its_oxygens_on_Hf": 0.47}}, "Si_O_Si_bridges": 43, "oxygens_on_one_Si": 10, "O_O_bonds": 0}, "structure_from_the_learned_potentials": {"cell_angstrom": [10.5, 10.5, 28.0], "elements": "O O Si O O O O Si O O O Si O O O Si O Si Si O O O O O O O Si O Si Si O O O Si O O Si O Si O Si O O O O Si O O Si O Si O O O O Si O O Si O O Si Si O O Si Si O Si Si O O O O Hf O O O O O O O O O Hf Hf O Hf Hf O O Hf O Hf O O O Hf O Hf Hf O O O O O O Hf Hf O O O Hf Hf O O Hf O Hf O O Hf O O O Hf O O O O Hf Hf O Hf O O O Hf O O O O Hf Hf Na Na Na O O O O O O O O Al Al Al Na Al", "tags": "1000100110000110010010110010011010101111100110011111001110000100111100112212111222122212111221121121212122212211121212112222122111122211211121211111111111111111", "positions_angstrom": [[6.401, 9.336, 9.698], [10.329, 9.98, 5.308], [3.38, 1.358, 6.011], [6.757, 5.049, 8.205], [0.746, 9.199, 9.794], [6.169, 8.656, 5.508], [4.841, 9.188, 7.69], [3.673, 8.986, 11.384], [6.54, 6.444, 12.831], [3.032, 5.545, 5.083], [8.821, 7.913, 5.384], [7.364, 7.682, 6.051], [7.902, 3.769, 6.236], [1.093, 4.638, 9.031], [3.374, 1.925, 10.33], [0.332, 0.782, 6.126], [10.494, 8.426, 7.416], [4.227, 2.077, 8.982], [10.331, 9.633, 8.505], [9.469, 2.91, 8.232], [9.298, 4.74, 10.202], [4.723, 3.605, 8.832], [5.649, 5.387, 10.582], [5.444, 1.018, 9.091], [10.488, 4.592, 6.528], [1.016, 7.548, 5.117], [8.873, 3.228, 9.721], [3.54, 8.05, 5.745], [9.413, 3.357, 6.671], [6.127, 6.794, 11.284], [10.038, 2.435, 13.201], [0.295, 0.471, 7.73], [9.73, 2.192, 10.649], [10.304, 8.426, 5.786], [4.872, 7.851, 11.486], [1.853, 0.997, 5.69], [0.715, 8.205, 11.123], [6.499, 5.992, 15.511], [3.172, 1.423, 11.865], [0.936, 4.036, 11.548], [0.326, 2.503, 11.834], [9.912, 2.078, 5.804], [6.963, 6.157, 5.748], [7.244, 3.221, 9.908], [1.535, 1.426, 11.974], [3.625, 4.202, 5.849], [1.872, 6.428, 7.248], [2.273, 8.269, 11.728], [7.594, 8.412, 9.173], [3.751, 9.553, 9.874], [6.08, 4.301, 9.451], [10.06, 8.417, 12.151], [3.558, 1.579, 7.618], [3.666, 2.724, 5.159], [4.549, 5.003, 13.951], [5.085, 9.944, 9.065], [3.724, 10.404, 12.232], [4.324, 0.111, 5.544], [2.386, 6.914, 5.764], [5.187, 4.408, 6.216], [7.48, 7.823, 7.651], [0.376, 5.072, 10.395], [4.714, 9.126, 6.089], [2.556, 3.998, 7.072], [0.715, 6.581, 10.723], [0.895, 5.785, 15.661], [5.554, 6.26, 14.185], [5.727, 2.643, 15.241], [6.7, 4.818, 6.593], [1.29, 4.928, 7.484], [10.066, 2.386, 15.894], [8.828, 9.469, 9.118], [6.388, 5.858, 22.853], [1.138, 8.612, 21.092], [3.195, 3.244, 17.448], [1.13, 5.885, 20.901], [1.469, 2.119, 17.921], [9.69, 1.896, 19.015], [6.416, 10.102, 19.227], [4.642, 8.614, 21.081], [4.641, 0.639, 20.896], [6.389, 0.608, 22.848], [10.437, 9.934, 15.104], [2.886, 5.86, 22.847], [9.891, 9.732, 21.39], [8.136, 1.895, 22.485], [4.42, 1.877, 18.062], [8.137, 7.144, 22.483], [0.998, 0.261, 18.749], [1.066, 9.177, 17.38], [2.899, 4.628, 19.167], [4.638, 1.897, 22.479], [4.637, 3.363, 21.09], [4.633, 10.493, 18.248], [2.701, 7.15, 18.609], [9.888, 8.297, 22.917], [4.843, 7.706, 17.564], [8.112, 0.653, 18.722], [6.386, 8.3, 22.904], [4.581, 5.969, 18.675], [4.638, 7.149, 22.474], [8.071, 8.498, 15.158], [6.386, 3.049, 22.914], [6.438, 5.332, 19.166], [1.134, 3.36, 21.09], [9.885, 5.855, 22.853], [8.144, 8.609, 21.092], [9.625, 8.532, 16.531], [9.883, 4.479, 21.383], [9.885, 3.047, 22.91], [9.789, 9.879, 19.349], [8.181, 4.073, 14.742], [8.319, 6.092, 18.733], [2.885, 4.48, 21.383], [7.36, 2.104, 17.285], [2.891, 8.299, 22.904], [2.808, 8.217, 16.882], [9.891, 0.607, 22.862], [10.128, 3.256, 17.74], [2.854, 10.017, 19.229], [2.886, 3.048, 22.91], [2.891, 9.732, 21.379], [8.144, 0.633, 20.905], [4.639, 5.884, 20.897], [10.108, 7.146, 18.387], [1.136, 1.896, 22.482], [2.892, 0.608, 22.846], [8.503, 4.612, 17.37], [7.742, 7.632, 17.593], [8.952, 10.454, 17.078], [6.914, 4.103, 16.198], [6.388, 4.48, 21.384], [8.134, 3.356, 21.09], [1.135, 7.146, 22.481], [7.912, 0.918, 14.664], [10.154, 6.794, 15.665], [8.135, 5.883, 20.901], [1.118, 6.005, 18.88], [5.014, 7.727, 14.629], [2.233, 6.709, 15.612], [1.134, 0.637, 20.901], [3.512, 9.998, 16.584], [6.395, 9.732, 21.379], [6.386, 8.238, 16.126], [8.913, 6.916, 13.613], [8.882, 9.926, 13.169], [2.37, 5.538, 12.983], [6.045, 10.228, 16.552], [1.042, 4.859, 17.085], [3.834, 2.43, 12.906], [0.601, 4.733, 14.47], [3.008, 2.98, 15.527], [4.724, 4.636, 17.206], [7.429, 7.274, 10.375], [10.006, 4.68, 19.312], [9.791, 3.508, 14.509], [4.29, 3.26, 14.366], [9.392, 0.743, 15.525], [2.063, 0.64, 15.023], [6.671, 1.218, 15.821]]}, "structure_after_r2SCAN": {"cell_angstrom": [10.5, 10.5, 28.0], "elements": "O O Si O O O O Si O O O Si O O O Si O Si Si O O O O O O O Si O Si Si O O O Si O O Si O Si O Si O O O O Si O O Si O Si O O O O Si O O Si O O Si Si O O Si Si O Si Si O O O O Hf O O O O O O O O O Hf Hf O Hf Hf O O Hf O Hf O O O Hf O Hf Hf O O O O O O Hf Hf O O O Hf Hf O O Hf O Hf O O Hf O O O Hf O O O O Hf Hf O Hf O O O Hf O O O O Hf Hf Na Na Na O O O O O O O O Al Al Al Na Al", "tags": "1000100110000110010010110010011010101111100110011111001110000100111100112212111222122212111221121121212122212211121212112222122111122211211121211111111111111111", "positions_angstrom": [[6.401, 9.369, 9.681], [10.329, 9.98, 5.308], [3.38, 1.358, 6.011], [6.757, 5.049, 8.205], [0.752, 9.228, 9.786], [6.169, 8.656, 5.508], [4.841, 9.188, 7.69], [3.652, 9.05, 11.368], [6.536, 6.607, 12.782], [3.032, 5.545, 5.083], [8.821, 7.913, 5.384], [7.364, 7.682, 6.051], [7.902, 3.769, 6.236], [1.102, 4.681, 9.034], [3.334, 1.957, 10.32], [0.332, 0.782, 6.126], [10.494, 8.426, 7.416], [4.21, 2.088, 8.986], [10.331, 9.633, 8.505], [9.469, 2.91, 8.232], [9.301, 4.785, 10.167], [4.723, 3.605, 8.832], [5.646, 5.41, 10.57], [5.434, 1.038, 9.1], [10.488, 4.592, 6.528], [1.016, 7.548, 5.117], [8.877, 3.261, 9.722], [3.54, 8.05, 5.745], [9.413, 3.357, 6.671], [6.104, 6.844, 11.232], [10.065, 2.66, 13.237], [0.295, 0.471, 7.73], [9.73, 2.255, 10.686], [10.304, 8.426, 5.786], [4.823, 7.879, 11.414], [1.853, 0.997, 5.69], [0.693, 8.269, 11.13], [6.417, 6.341, 15.423], [3.154, 1.499, 11.87], [0.953, 4.117, 11.532], [0.333, 2.61, 11.854], [9.912, 2.078, 5.804], [6.963, 6.157, 5.748], [7.249, 3.239, 9.916], [1.517, 1.509, 12.015], [3.625, 4.202, 5.849], [1.872, 6.428, 7.248], [2.254, 8.328, 11.736], [7.59, 8.438, 9.156], [3.728, 9.595, 9.852], [6.078, 4.309, 9.454], [10.036, 8.504, 12.148], [3.558, 1.579, 7.618], [3.666, 2.724, 5.159], [4.465, 5.303, 13.828], [5.076, 9.965, 9.057], [3.719, 10.475, 12.201], [4.324, 0.111, 5.544], [2.386, 6.914, 5.764], [5.187, 4.408, 6.216], [7.48, 7.823, 7.651], [0.373, 5.133, 10.386], [4.714, 9.126, 6.089], [2.556, 3.998, 7.072], [0.695, 6.646, 10.724], [0.835, 6.202, 15.527], [5.483, 6.548, 14.084], [5.663, 3.012, 15.119], [6.7, 4.818, 6.593], [1.29, 4.928, 7.484], [9.971, 2.794, 15.823], [8.823, 9.491, 9.094], [6.328, 6.359, 22.716], [1.078, 9.113, 20.956], [3.143, 3.686, 17.328], [1.069, 6.385, 20.764], [1.42, 2.563, 17.812], [9.615, 2.357, 18.88], [6.354, 10.561, 19.084], [4.582, 9.115, 20.944], [4.58, 1.14, 20.759], [6.328, 1.109, 22.712], [10.359, 10.341, 14.981], [2.825, 6.36, 22.71], [9.83, 10.233, 21.253], [8.076, 2.396, 22.349], [4.356, 2.299, 17.904], [8.076, 7.644, 22.346], [0.948, 0.703, 18.609], [1.002, 9.6, 17.237], [2.833, 5.099, 19.033], [4.578, 2.397, 22.343], [4.576, 3.863, 20.954], [4.573, 10.915, 18.088], [2.624, 7.607, 18.414], [9.827, 8.797, 22.781], [4.765, 8.142, 17.394], [8.05, 1.102, 18.585], [6.325, 8.8, 22.768], [4.506, 6.419, 18.527], [4.577, 7.65, 22.338], [8.011, 8.862, 15.0], [6.325, 3.55, 22.777], [6.366, 5.786, 19.037], [1.073, 3.86, 20.953], [9.825, 6.356, 22.716], [8.084, 9.11, 20.956], [9.552, 8.955, 16.426], [9.823, 4.979, 21.246], [9.824, 3.548, 22.774], [9.734, 10.346, 19.205], [8.141, 4.466, 14.597], [8.241, 6.518, 18.591], [2.824, 4.981, 21.246], [7.259, 2.494, 17.145], [2.831, 8.799, 22.767], [2.741, 8.653, 16.681], [9.831, 1.107, 22.725], [10.093, 3.71, 17.635], [2.799, 10.48, 19.09], [2.825, 3.549, 22.773], [2.83, 10.232, 21.242], [8.083, 1.134, 20.768], [4.579, 6.384, 20.761], [10.018, 7.613, 18.287], [1.076, 2.396, 22.345], [2.832, 1.108, 22.71], [8.423, 5.004, 17.257], [7.659, 8.044, 17.438], [8.847, 10.87, 16.93], [6.872, 4.451, 16.061], [6.328, 4.981, 21.248], [8.074, 3.856, 20.953], [1.074, 7.646, 22.345], [7.832, 1.302, 14.526], [10.092, 7.2, 15.593], [8.075, 6.384, 20.764], [1.046, 6.493, 18.747], [4.955, 8.04, 14.44], [2.168, 7.127, 15.412], [1.073, 1.138, 20.764], [3.422, 10.441, 16.427], [6.334, 10.232, 21.242], [6.322, 8.613, 15.947], [8.799, 7.091, 13.622], [8.851, 10.11, 13.121], [2.331, 6.021, 12.908], [5.953, 10.596, 16.389], [1.007, 5.306, 16.958], [3.811, 2.536, 12.888], [0.514, 5.14, 14.348], [2.927, 3.38, 15.415], [4.66, 5.064, 17.087], [7.414, 7.295, 10.333], [9.952, 5.152, 19.174], [9.748, 3.877, 14.404], [4.214, 3.559, 14.245], [9.315, 1.159, 15.373], [1.918, 1.151, 14.996], [6.595, 1.58, 15.681]]}, "run_times": ["melt and quench of 2 cells with the learned potential PET-MAD, 64 runs (160 atoms): 2,497 to 6,176 s each on 4 vCPUs (AMD EPYC, Intel Xeon).", "r²SCAN relaxation, 125 runs (160 atoms): 102 to 936 s each on 16 vCPUs (AMD EPYC, Intel Xeon).", "HSE06 single point, 4 runs (160 atoms): 386 to 855 s each on 16 vCPUs (AMD EPYC, Intel Xeon)."]}